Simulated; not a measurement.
{"formula": "C11H10ClNO2S", "space_group": "P-1", "property": "orbital make-up of the electronic states", "method": {"name": "r²SCAN+rVV10, with Löwdin's projections of the states", "program": "our DFT code", "known_error": "In our tests on 61 crystals, our DFT code and VASP agreed within 0.05 eV on a centre and 1 point on a share nine times in ten, but another choice of orbitals often changes a share by 10 to 60% of itself, and typically moves a centre by 0.1 eV, or by 0.3 for an early metal's d and 0.7 for a metal's p."}, "notes": ["Our DFT code projects the states on free atoms' orbitals, made orthogonal by Löwdin's method, and our own script averages over energy, so counts and shares are approximate.", "A shell's centre is the mean energy of the middle 80% of its filled states, over all its element's atoms, and its marks are the means around their 10% and 90% points. Its count includes its share of the bonds, so a formally empty shell has one too.", "What a shell has below the lowest energy that is counted, as in the 2s bands of N, O and F, is left out, so its count can be short.", "Energies are from the valence-band top, and states are counted down to −12 eV. A shell may have gaps between its marks, so its centre is a mean and needn't be a level. Weight in a distant band can pull a mark far out, and the centre too.", "The shares of the highest filled and the lowest empty state are means over any states that are degenerate with them. Those within 0.3 eV can differ, since a flatter band nearby can outweigh that state.", "The rest of the states lies in shells that aren't named, such as most elements' outer s, or in no orbital, as between the atoms.", "The remaining notes are on the crystal's structure and ground state.", "In a crystal of molecules, the gap in r²SCAN+rVV10 was typically 35 to 45% narrower than by G₀W₀ in our tests."], "structure": {"cell": {"a": 5.41, "b": 8.121, "c": 13.042, "alpha": 81.32, "beta": 83.46, "gamma": 80.12}, "sites": [["C", "2i", 0.0236, 0.2673, 0.168], ["C", "2i", 0.0057, 0.7417, 0.942], ["C", "2i", 0.044, 0.777, 0.1479], ["C", "2i", 0.178, 0.1553, 0.898], ["C", "2i", 0.1978, 0.1743, 0.0004], ["C", "2i", 0.1884, 0.0898, 0.5906], ["C", "2i", 0.188, 0.5233, 0.6342], ["C", "2i", 0.1935, 0.6931, 0.6671], ["C", "2i", 0.2285, 0.6744, 0.9879], ["C", "2i", 0.2455, 0.6903, 0.0913], ["C", "2i", 0.4213, 0.7687, 0.6167], ["H", "2i", 0.0208, 0.7746, 0.6439], ["H", "2i", 0.0613, 0.7935, 0.2277], ["H", "2i", 0.0368, 0.4636, 0.6788], ["H", "2i", 0.1661, 0.5382, 0.5513], ["H", "2i", 0.3341, 0.0872, 0.8539], ["H", "2i", 0.3685, 0.1232, 0.0377], ["H", "2i", 0.3872, 0.6127, 0.9421], ["H", "2i", 0.4172, 0.6378, 0.1278], ["H", "2i", 0.4289, 0.7758, 0.5323], ["H", "2i", 0.4058, 0.3049, 0.3552], ["O", "2i", 0.2223, 0.228, 0.2072], ["O", "2i", 0.1967, 0.6797, 0.7781], ["N", "2i", 0.0217, 0.1785, 0.5522], ["S", "2i", 0.4323, 0.9763, 0.6508], ["Cl", "2i", 0.4773, 0.3803, 0.6546]], "relaxed_in": "r²SCAN+rVV10", "starting_structure": "a measured one from the Crystallography Open Database"}, "values": {"filled_shells": {"C 2p": {"electrons_per_atom": 2.7, "centre_eV": -4.39, "lower_mark_eV": -8.8, "upper_mark_eV": -0.7}, "H 1s": {"electrons_per_atom": 0.7, "centre_eV": -5.21, "lower_mark_eV": -9.9, "upper_mark_eV": -2.2}, "O 2p": {"electrons_per_atom": 4.5, "centre_eV": -3.5, "lower_mark_eV": -8.0, "upper_mark_eV": -0.7}, "N 2p": {"electrons_per_atom": 3.5, "centre_eV": -2.72, "lower_mark_eV": -4.1, "upper_mark_eV": -0.6}, "S 3p": {"electrons_per_atom": 3.9, "centre_eV": -2.85, "lower_mark_eV": -7.7, "upper_mark_eV": -0.2}, "Cl 3p": {"electrons_per_atom": 5.2, "centre_eV": -2.2, "lower_mark_eV": -5.3, "upper_mark_eV": -1.2}}, "shares_within_0.3_eV_of_the_valence_band_top_percent": {"C 2p": 50, "S 3p": 32, "N 2p": 11, "O 2p": 3, "Cl 3p": 1, "H 1s": 1, "the rest": 1}, "shares_within_0.3_eV_of_the_conduction_band_bottom_percent": {"C 2p": 77, "O 2p": 17, "H 1s": 1, "the rest": 5}, "shares_of_the_highest_filled_state_percent": {"C 2p": 98, "O 2p": 1, "S 3p": 1}, "shares_of_the_lowest_empty_state_percent": {"C 2p": 77, "O 2p": 17, "H 1s": 1, "the rest": 4}}, "ground_state": {"method": "r²SCAN+rVV10", "program": "our DFT code", "energy_above_hull_meV_per_atom": 278, "magnetic_order": "none"}, "notes_on_the_results": {"notes": ["The remaining notes are on the crystal's structure and ground state.", "Its volume ends 8% smaller than in the measured structure from which it began. The calculation leaves out thermal and zero-point expansion."]}, "run_times": {"this_property": ["Our DFT code, r²SCAN+rVV10 single point with density of states (52 atoms, 60 k-points, 385-point k-mesh for the density of states): 2.6 min on 16 vCPUs (Intel Xeon)."]}}